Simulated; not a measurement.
{"formula": "Au8Sb", "space_group": "I4/mmm", "property": "relaxed structure and formation energy", "method": {"name": "r²SCAN", "program": "dft", "known_error": "On alloys and other crystals with few anions or none in our tests, it missed measured formation enthalpies by 0.05 eV per atom and volumes by 1.5% on average. Its competing phases and elements may have used any of our builds. Put on one zero, their energies agreed within 0.13 meV per atom in nine of ten, but about one magnetic run in fifty ended in another state."}, "notes": ["A learned potential took the relaxation's first steps, and DFT finished it. No distortion of lower symmetry was looked for, except any that an order of spins or orbitals brings, so the crystal may be unstable against one.", "The values with spin–orbit coupling rest on a further run, with no atom moved. All the others leave it out.", "The hull is built from a list of measured and predicted phases of these elements, in the same method. Most of those were relaxed by a learned potential and then loosely by DFT, which in a few left the potential's cell as it was.", "In our tests the cohesive energies of 22 transition metals missed by 0.4 eV per atom on average, and a compound carries its elements' errors in proportion.", "The states at the Fermi level are averaged over about 0.1 eV.", "A label such as Au1 counts that element's sites, in the structure's order.", "The formation energy is relative to fcc Au and rhombohedral Sb.", "Our list of phases has no other structure of this formula, so none was compared."], "values": {"formation_energy_eV_per_atom": 0.06, "energy_above_hull_meV_per_atom": 70, "cohesive_energy_eV_per_atom": 3.26, "band_gap_eV": 0.0, "states_at_fermi_level_per_eV_per_atom": 0.3, "unenhanced_sommerfeld_coefficient_mJ_per_K2_per_mol_of_atoms": 0.7, "density_g_per_cm3": 17.07, "volume_Å3_per_atom": 18.35, "magnetic_order": "none", "formation_energy_with_spin_orbit_eV_per_atom": 0.067, "band_gap_with_spin_orbit_eV": 0.0, "states_at_fermi_level_with_spin_orbit_per_eV_per_atom": 0.3, "dimensions_of_bonding": 3, "is_polar": false, "nearest_neighbours_Å": {"Au–Au": 2.89, "Au–Sb": 2.99}, "neighbours": {"Au1": "10 Au at 2.89 to 3.04 Å and 2 Sb at 2.99 Å [cuboctahedron]", "Au2": "11 Au at 2.90 to 2.97 Å and 1 Sb at 3.01 Å [cuboctahedron]", "Sb": "12 Au (8 at 2.99 and 4 at 3.01 Å) [cuboctahedron]"}, "lowest_mixture_of_other_formulas": [{"formula": "Au", "share_of_atoms": 0.833}, {"formula": "AuSb2", "space_group": "Pa-3", "share_of_atoms": 0.167, "formation_energy_eV_per_atom": -0.059, "structure_is_from": "the Materials Project"}], "energy_above_that_mixture_meV_per_atom": 70}, "structure": {"cell": {"a": 8.921, "c": 4.151}, "sites": [["Au", "8h", 0.3296, 0.3296, 0], ["Au", "8i", 0.3372, 0, 0], ["Sb", "2a", 0, 0, 0]], "relaxed_in": "r²SCAN", "before_relaxation": {"source": "a calculated one from the Alexandria database", "space_group": "I4/mmm", "cell": {"a": 8.938, "c": 4.26}, "sites": [["Au", "8h", 0.3303, 0.3303, 0], ["Au", "8i", 0.3367, 0, 0], ["Sb", "2a", 0, 0, 0]]}}, "notes_on_the_results": {"notes": ["The relaxed crystal is itself among the listed phases, one from Alexandria.", "No lower state came from starting with parallel spins."]}, "run_times": {"relaxation_and_ground_state": ["The learned potential PET-MAD, first guess at the structure, which DFT may not use (9 atoms): 12 s on 4 vCPUs (AMD EPYC).", "r²SCAN single point, 5 runs (9 atoms): from 8 s (192 k-points, light settings) to 23 s (648 k-points) on 4 vCPUs (AMD EPYC), summing to 75 s.", "r²SCAN relaxation, 2 runs (9 atoms, 6 steps): 11 s (320 k-points) and 13 s (648 k-points) on 16 vCPUs (AMD EPYC).", "r²SCAN single point with band energies (9 atoms, 320 k-points, bands at 145 k-points): 10 s on 16 vCPUs (AMD EPYC).", "r²SCAN single point with density of states (9 atoms, 192 k-points, 1,536-point k-mesh for the density of states): 27 s on 4 vCPUs (AMD EPYC).", "r²SCAN+SOC single point with density of states (9 atoms, 192 k-points, 1,536-point k-mesh for the density of states): 29 s on 16 vCPUs (AMD EPYC).", "Together these used 24 vCPU-minutes."]}}